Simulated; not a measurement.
{"material": "La₃In on 3C-SiC(110)", "family": "contacts to silicon carbide", "design": {"semiconductor": "3C-SiC", "face": "(110)", "contact": "La3In"}, "name": "La₃In on 3C-SiC(110)", "semiconductor": "3C-SiC", "semiconductor_face": "(110)", "contact": "La3In", "contact_structure": "relaxed from COD 1538828", "contact_space_group": "Pm-3m", "spin": "none, so any magnetic order is left out", "terminating_element": null, "segregated_element": null, "method": "Periodic cells of alternating semiconductor and contact, each with two interfaces and its own orientation of the contact, which takes the strain. The learned potential PET-MAD chose each cell's endings and arrangement. Our DFT code then relaxed all but the semiconductor's middle in r²SCAN (PAW, 480 eV). A barrier joins r²SCAN's Fermi level to the bulk's HSE06 band edges through the electrostatic potential in that middle, with spin–orbit coupling in the valence edge. It and the interface energy are means of the cell's two interfaces. The interface energy is against the bulk semiconductor and the strained contact, whose strain energy is the learned potential's, at the chemical potentials given, which are in the middle of any range that is left free, and against the pure element for any added atoms. That with no reservoir has each cell at the potentials that favour it least, of those that the two crystals allow. A relaxation has settled once its forces are under 0.12 eV/Å and the next step promises under 0.03 eV, or once they are under 0.35 eV/Å and two steps have gained under 0.03 eV.", "check_against_measurements": {"summary": "This method failed its comparison with measurements on such contacts. Against 8 published barriers of cleanly laid or reacted contacts on bare 6H-SiC, it was 0.39 eV off (root mean square), and 0.18 eV too high on average. Seven more, on oxygen-covered 3C-SiC, were 0.71 eV too low. Over all 15, the difference between two contacts was 0.51 eV off, which is worse than the 0.41 eV of predicting none, and had the right sign in only 12 of 23 pairs that differ by 0.2 eV or more. Most compounds, and interface energies, are unchecked. The calculated gaps are 0.11 to 0.14 eV under the measured ones in Hara's thesis (Kyoto University). So these values are this method's, and aren't known to be a real contact's.", "properties": {}}, "notes": ["with one cell, the barrier is that of the arrangement found, and another search could give a different one", "every interface is clean and at 0 K; the search lets the outer 3 to 4 Å of each crystal mix, which for a reactive metal can take up most or all of the contact, as that may be only 11 Å thick", "the search is short and can miss the lowest arrangement, and the barriers have no image lowering or band bending", "the k-mesh is shifted to leave out the zone's centre, so states at a band's very edge aren't sampled; a negative barrier means that the Fermi level lies in the band, and its size is rough", "VASP supplied the band edges' small steps from the k-mesh to the true extrema, and the spin–orbit shift"], "electron_barrier_eV": 0.46, "hole_barrier_eV": 1.76, "hse06_band_gap_eV": 2.22, "interface_energy_J_per_m2": 1.21, "interface_energy_with_no_reservoir_J_per_m2": 1.51, "values_are": "means over the cells", "cells_without_a_result": 0, "barrier_standard_error_eV": 0.27, "barrier_standard_error_is": "from the 0.27 eV by which such a contact's cells usually scatter", "chemical_potentials_against_the_elements_eV": {"Si": -0.36, "C": -0.36, "La": -0.26, "In": -0.79}, "cells": [{"contact_face": "(110)", "contact_strains_percent": [5.1, 5.1], "area_angstrom2": 40.2, "formula": "C39In4La15Si41", "electron_barrier_eV": 0.46, "hole_barrier_eV": 1.76, "interface_energy_J_per_m2": 1.21, "rough_electron_barriers_at_the_semiconductors_upper_and_lower_faces_from_the_field_in_its_middle_eV": [0.55, 0.37], "k_mesh": [6, 4, 1], "largest_force_eV_per_angstrom": 0.094, "relaxation_settled": true, "thickest_mixed_layer_angstrom": 1.4, "contact_atoms": 19, "contact_atoms_over_3.6_angstrom_from_the_semiconductors": 10, "structure_from_the_learned_potential": {"lattice_angstrom": [[3.079, 4.354, 0.0], [-6.157, 4.354, 0.0], [3.181, 0.395, 37.581]], "species": ["In", "La", "La", "La", "Si", "Si", "C", "C", "C", "Si", "C", "Si", "Si", "Si", "C", "Si", "C", "Si", "C", "Si", "C", "Si", "C", "Si", "C", "Si", "C", "Si", "C", "Si", "C", "Si", "C", "Si", "C", "Si", "C", "Si", "C", "Si", "C", "Si", "C", "Si", "C", "Si", "C", "Si", "C", "Si", "C", "Si", "C", "Si", "C", "Si", "C", "Si", "C", "Si", "C", "Si", "Si", "C", "C", "Si", "C", "C", "C", "Si", "Si", "C", "Si", "Si", "Si", "C", "C", "Si", "C", "Si", "C", "Si", "C", "La", "La", "Si", "La", "La", "In", "La", "La", "In", "La", "La", "La", "In", "La", "La", "La"], "cartesian_positions_angstrom": [[-2.172, 5.014, -11.413], [0.956, 2.781, -11.4], [-1.615, 1.399, -9.278], [-4.699, 3.447, -9.305], [-1.574, 4.527, -8.838], [1.436, 2.327, -8.521], [-0.012, 3.532, -8.547], [-4.642, 5.453, -6.981], [-1.511, 5.438, -6.991], [0.04, 4.364, -6.853], [1.515, 5.436, -6.835], [-3.069, 4.421, -6.865], [-0.079, 0.04, -6.852], [-1.536, 6.528, -5.444], [-3.085, 3.266, -5.396], [-4.624, 6.52, -5.381], [-3.077, 7.591, -5.386], [-1.54, 2.175, -5.388], [-0.0, 3.242, -5.374], [-3.079, 4.354, -3.848], [-1.539, 5.442, -3.848], [-6.157, 4.354, -3.848], [-4.618, 5.442, -3.848], [0.0, 4.354, -3.848], [-1.539, 1.088, -3.848], [-1.539, 6.531, -2.309], [-3.079, 3.265, -2.309], [-4.618, 6.531, -2.309], [-3.079, 7.619, -2.309], [-1.539, 2.177, -2.309], [0.0, 3.265, -2.309], [-3.079, 4.354, -0.77], [-1.539, 5.442, -0.77], [-6.157, 4.354, -0.77], [-4.618, 5.442, -0.77], [0.0, 4.354, -0.77], [-1.539, 1.088, -0.77], [-1.539, 6.531, 0.77], [-3.079, 3.265, 0.77], [-4.618, 6.531, 0.77], [-3.079, 7.619, 0.77], [-1.539, 2.177, 0.77], [0.0, 3.265, 0.77], [-3.079, 4.354, 2.309], [-1.539, 5.442, 2.309], [-6.157, 4.354, 2.309], [-4.618, 5.442, 2.309], [0.0, 4.354, 2.309], [-1.539, 1.088, 2.309], [-1.539, 6.531, 3.848], [-3.079, 3.265, 3.848], [-4.618, 6.531, 3.848], [-3.079, 7.619, 3.848], [-1.539, 2.177, 3.848], [0.0, 3.265, 3.848], [-3.079, 4.352, 5.389], [-1.541, 5.438, 5.381], [-6.157, 4.358, 5.391], [-4.615, 5.444, 5.388], [-0.0, 4.348, 5.396], [-1.542, 1.088, 5.394], [-1.542, 6.528, 6.912], [1.541, 2.185, 6.928], [-0.005, 3.262, 6.935], [-3.08, 3.254, 6.93], [-1.54, 2.166, 6.947], [-3.074, 7.628, 6.939], [-1.541, 5.425, 8.441], [-4.596, 5.445, 8.465], [-3.086, 4.334, 8.464], [-0.001, 0.036, 8.472], [1.517, 5.427, 8.492], [0.001, 4.316, 8.526], [-1.624, 6.55, 9.916], [1.547, 2.218, 9.986], [-0.018, 3.211, 9.993], [-3.082, 7.69, 10.035], [-1.516, 2.133, 10.067], [-3.071, 3.241, 10.061], [-2.802, 4.743, 11.328], [-4.512, 5.529, 11.574], [0.076, 0.136, 11.597], [-1.449, 1.189, 11.714], [0.241, 3.176, 12.5], [-0.418, 6.52, 12.651], [-3.111, 8.056, 13.955], [-3.61, 5.167, 14.204], [1.468, 5.234, 15.911], [-1.621, 7.11, 16.146], [-4.838, 6.287, 17.854], [-1.67, 3.972, 17.66], [1.414, 5.104, 19.354], [-1.687, 7.278, 19.449], [-1.475, 3.878, 20.965], [-4.704, 6.165, 21.147], [-1.87, 7.423, 22.822], [1.242, 5.229, 22.897], [-5.348, 6.637, 24.639], [-2.22, 4.404, 24.4]]}, "structure_relaxed_in_r2scan": {"lattice_angstrom": [[3.079, 4.354, 0.0], [-6.157, 4.354, 0.0], [3.288, 0.338, 37.712]], "species": ["In", "La", "La", "La", "Si", "Si", "C", "C", "C", "Si", "C", "Si", "Si", "Si", "C", "Si", "C", "Si", "C", "Si", "C", "Si", "C", "Si", "C", "Si", "C", "Si", "C", "Si", "C", "Si", "C", "Si", "C", "Si", "C", "Si", "C", "Si", "C", "Si", "C", "Si", "C", "Si", "C", "Si", "C", "Si", "C", "Si", "C", "Si", "C", "Si", "C", "Si", "C", "Si", "C", "Si", "Si", "C", "C", "Si", "C", "C", "C", "Si", "Si", "C", "Si", "Si", "Si", "C", "C", "Si", "C", "Si", "C", "Si", "C", "La", "La", "Si", "La", "La", "In", "La", "La", "In", "La", "La", "La", "In", "La", "La", "La"], "cartesian_positions_angstrom": [[-2.107, 4.916, -11.468], [0.978, 2.696, -11.38], [-1.604, 1.394, -9.265], [-4.706, 3.407, -9.235], [-1.547, 4.512, -8.846], [1.435, 2.272, -8.535], [0.005, 3.516, -8.549], [-4.635, 5.45, -6.975], [-1.51, 5.435, -6.982], [0.043, 4.362, -6.854], [1.511, 5.441, -6.83], [-3.056, 4.404, -6.877], [-0.082, 0.035, -6.876], [-1.536, 6.533, -5.441], [-3.086, 3.272, -5.387], [-4.623, 6.518, -5.385], [-3.08, 7.594, -5.382], [-1.543, 2.182, -5.387], [-0.0, 3.243, -5.371], [-3.079, 4.354, -3.848], [-1.539, 5.442, -3.848], [-6.157, 4.354, -3.848], [-4.618, 5.442, -3.848], [0.0, 4.354, -3.848], [-1.539, 1.088, -3.848], [-1.539, 6.531, -2.309], [-3.079, 3.265, -2.309], [-4.618, 6.531, -2.309], [-3.079, 7.619, -2.309], [-1.539, 2.177, -2.309], [0.0, 3.265, -2.309], [-3.079, 4.354, -0.77], [-1.539, 5.442, -0.77], [-6.157, 4.354, -0.77], [-4.618, 5.442, -0.77], [0.0, 4.354, -0.77], [-1.539, 1.088, -0.77], [-1.539, 6.531, 0.77], [-3.079, 3.265, 0.77], [-4.618, 6.531, 0.77], [-3.079, 7.619, 0.77], [-1.539, 2.177, 0.77], [0.0, 3.265, 0.77], [-3.079, 4.354, 2.309], [-1.539, 5.442, 2.309], [-6.157, 4.354, 2.309], [-4.618, 5.442, 2.309], [0.0, 4.354, 2.309], [-1.539, 1.088, 2.309], [-1.539, 6.531, 3.848], [-3.079, 3.265, 3.848], [-4.618, 6.531, 3.848], [-3.079, 7.619, 3.848], [-1.539, 2.177, 3.848], [0.0, 3.265, 3.848], [-3.079, 4.353, 5.39], [-1.54, 5.438, 5.38], [-6.156, 4.36, 5.388], [-4.615, 5.445, 5.386], [0.002, 4.348, 5.396], [-1.54, 1.089, 5.392], [-1.542, 6.523, 6.913], [1.547, 2.186, 6.924], [-0.001, 3.261, 6.932], [-3.082, 3.251, 6.929], [-1.537, 2.168, 6.945], [-3.069, 7.629, 6.932], [-1.539, 5.423, 8.443], [-4.591, 5.445, 8.459], [-3.084, 4.331, 8.462], [-0.0, 0.04, 8.464], [1.517, 5.429, 8.482], [0.003, 4.316, 8.521], [-1.624, 6.549, 9.928], [1.549, 2.226, 9.978], [-0.011, 3.22, 9.999], [-3.079, 7.698, 10.023], [-1.503, 2.133, 10.058], [-3.069, 3.239, 10.073], [-2.801, 4.726, 11.323], [-4.484, 5.54, 11.56], [0.097, 0.134, 11.587], [-1.435, 1.205, 11.712], [0.275, 3.167, 12.55], [-0.336, 6.499, 12.693], [-3.072, 8.158, 13.95], [-3.612, 5.285, 14.184], [1.422, 5.177, 15.955], [-1.641, 7.196, 16.184], [-4.742, 6.181, 17.898], [-1.57, 3.899, 17.179], [1.43, 5.083, 19.361], [-1.702, 7.316, 19.457], [-1.518, 3.922, 20.859], [-4.7, 6.146, 21.372], [-1.742, 7.327, 22.917], [1.167, 5.254, 22.858], [-5.121, 6.492, 24.736], [-1.938, 4.201, 24.586]]}}], "notes_on_the_results": {"notes": ["the search could add or remove atoms at the chemical potentials given, as if from a reservoir, and the interface energy includes what that gained; had the two crystals been their only source, with pure elements left over, the same cells would give 1.51 J/m², or less if those elements reacted in turn"]}, "run_times": ["structure search with the learned potential PET-MAD (99 atoms): 415 s on 16 vCPUs (AMD EPYC).", "r²SCAN relaxation in our DFT code (99 atoms): 552 s on 16 vCPUs (Intel Xeon).", "r²SCAN single point in our DFT code (99 atoms): 209 s on 16 vCPUs (Intel Xeon)."]}